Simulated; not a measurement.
{"formula": "YN", "space_group": "Fm-3m", "property": "point defect", "of": {"defect": "La on Y's site"}, "method": {"name": "HSE06 supercell at one k-point, with the atoms held where r²SCAN left them after a search in PBEsol, and corrected for its size", "program": "VASP 6.6.1, with our DFT code for the band gap and the permittivities, and pydefect 0.10.1 for the correction", "known_error": "This sort of defect wasn't checked systematically, but donors' levels deeper than 0.1 eV were 0.3 eV from measured ones on average, and anion vacancies' 0.5 eV."}, "notes": ["VASP then ran HSE06 on one of the defect's structures and on the perfect cell, with the atoms held. Those are the states that were stable in r²SCAN or might become so, and the hybrid hasn't tested any other charge. The valence-band top is the perfect cell's highest level, moved by r²SCAN's step from its k-point to the true top, and the gap of 1.1 eV is HSE06's by our DFT code.", "Where La has a partly filled d or f shell, its levels are less sure, since its structures and spins are r²SCAN's, and a hybrid too can misplace such a shell.", "An electron that might trap itself beside it wasn't sought. Only the nearest neighbours are listed, so longer bonds may be left out."], "structure": {"cell": {"a": 4.896}, "sites": [["Y", "4a", 0, 0, 0], ["N", "4b", 0.5, 0.5, 0.5]], "relaxed_in": "r²SCAN", "starting_structure": "a measured one from the Crystallography Open Database"}, "values": {"host_band_gap_eV": 1.1, "stable_charges": [0], "transition_levels": []}, "ground_state": {"method": "r²SCAN", "program": "our DFT code", "energy_above_hull_meV_per_atom": 0, "magnetic_order": "none"}, "notes_on_the_results": {"notes": ["Charges from +2 to −2 were calculated, in a supercell of 54 atoms whose images lie 10.4 Å apart. There, at one mean-value k-point, away from Γ, VASP relaxed 14 defect structures with PBEsol, and then, with r²SCAN, the best at each charge that the defect held. A relaxation stops, often at its first step in the second functional, once it is predicted to gain under 4 meV more in the first or 8 meV in the second, and that gain is counted. One that runs out of steps may have up to 50 meV left. The size correction (after Kumagai and Oba) uses a static permittivity of 79.", "The defect is neutral at every Fermi level, with no level found in the gap. No positive state was found to be stable in the gap. No negative state was found to be stable in the gap.", "Counting from the valence-band top, the study from r²SCAN's energies, in the same gap, has no level in the gap.", "At a charge of 0, it has 6 N at 2.52 Å, where Y had 6 N at 2.45 Å.", "The remaining notes are on the crystal's structure and ground state.", "At its size, the gap in r²SCAN is typically 20 to 40% too narrow, by our tests, and can be under half the real one."]}, "run_times": {"this_property": ["Our DFT code, r²SCAN single point (2 atoms, 7×7×7 k-mesh): 4 s on 4 vCPUs (AMD EPYC).", "Our DFT code, HSE06 single point (2 atoms, 8×8×8 k-mesh): 4 s on 16 vCPUs (AMD EPYC).", "Our DFT code, r²SCAN single point with band energies (2 atoms, 9×9×9 k-mesh, bands at 4 k-points): 7 s on 4 vCPUs (Intel Xeon).", "Our DFT code, r²SCAN DFPT Γ-point phonons, permittivity and Born charges with their ground state (2 atoms, 9×9×9 k-mesh, 15×15×15 k-mesh for the density and further k-points of its own for the field's response): 22 s on 4 vCPUs (Intel Xeon).", "pydefect, finite-size charge corrections, 14 runs: 1 to 3 s each on 4 vCPUs, summing to 26 s.", "Its runs, timed or not, include those on the perfect crystal, and the semilocal search for the defect's structures."]}}